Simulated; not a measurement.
{"formula": "Bi4O3(BO3)2", "space_group": "P2_1/c", "property": "the electronic and static permittivities, Born charges and optical vibrations at Γ", "method": {"name": "the dielectric response, starting from the crystal as relaxed in BLYP", "program": "our DFT code", "run_in": "BLYP", "as_run": ["Our DFT code calculated the response to a field and the vibrations at Γ by perturbation theory in BLYP, for the relaxed crystal."], "by_quantity": ["birefringence: BLYP, of the electrons alone, at long wavelengths; in size", "refractive index: BLYP, of the electrons alone, at long wavelengths"], "in_general": "Perturbation theory gives the electronic permittivity and, except in most magnets, the Born charges. Where it can't take the ground state's functional, another stands in. Harmonic vibrations give the ions' part. Against measurements, r²SCAN's electronic permittivity was typically 5% off (HSE06's 2%), at worst 31% high or 66% low, and the top frequency 3%. Across 120 crystals, r²SCAN's static permittivity was typically 4% off below 20, and 21% above. Our DFT code gives the electrons' response and force constants. A repeat uses VASP. Our own scripts take slopes where runs give only forces or Berry phases, impose symmetry and sum rules, find the modes, and apply Gonze and Lee's formulas."}, "notes": ["Our DFT code calculated the response to a field and the vibrations at Γ by perturbation theory in BLYP, for the relaxed crystal."], "caution": "Some of these results are doubtful; see the notes after them.", "structure": {"cell": {"a": 11.448, "b": 6.835, "c": 11.38, "beta": 89.78}, "sites": [["Bi", "4e", 0.002, 0.0838, 0.1572], ["Bi", "4e", 0.1555, 0.5734, 0.0186], ["Bi", "4e", 0.3029, 0.0605, 0.9896], ["Bi", "4e", 0.4958, 0.0147, 0.3483], ["B", "4e", 0.2548, 0.2426, 0.7658], ["B", "4e", 0.2746, 0.7394, 0.2448], ["O", "4e", 0.0002, 0.6037, 0.8955], ["O", "4e", 0.115, 0.5963, 0.5041], ["O", "4e", 0.1606, 0.6785, 0.2198], ["O", "4e", 0.1831, 0.2342, 0.8662], ["O", "4e", 0.212, 0.1848, 0.1608], ["O", "4e", 0.3092, 0.7155, 0.8575], ["O", "4e", 0.3521, 0.7519, 0.6491], ["O", "4e", 0.3676, 0.1756, 0.7802], ["O", "4e", 0.4213, 0.1564, 0.5116]], "relaxed_in": "BLYP", "starting_structure": "a measured one from the Crystallography Open Database"}, "values": {"electronic_permittivity": 5.25, "static_permittivity": null, "refractive_index": 2.291, "birefringence": 0.07, "lowest_optical_vibration_at_Γ_in_cm⁻¹": 25, "highest_vibration_at_Γ_without_the_longitudinal_shift_in_cm⁻¹": 1255, "highest_vibration_at_Γ_with_the_longitudinal_shift_in_cm⁻¹": 1260}, "notes_on_the_results": {"notes": ["Electronic permittivity ε∞, with the ions held: 5.07 along b, and from 5.28 to 5.39 in the plane of a and c, with a mean of 5.25. Well below the gap and above the vibrations, the mean gives a refractive index of 2.291, and the birefringence is 0.070.", "Born charges in e, as means over directions, with their range over an element's sites: Bi +4.24 to +4.55, B +2.17 to +2.24, O −2.65 to −2.22.", "The static permittivity is too unsure to count as a result. It rests on a polar vibration so soft, at 28 cm⁻¹, that a small error in the forces would change it by more than a fifth. As calculated, the static permittivity would be 180 along b, and from 20.9 to 54.8 in the plane of a and c, with a mean of 85.2. The polar vibrations' mean frequency, weighted by what each adds and taken over inverse squares, is only roughly 34 cm⁻¹.", "Optical vibrations at Γ, without the longitudinal shift, run from 25 to 1255 cm⁻¹, and number 177. The lowest one's kinetic energy is 91% Bi, and the highest one's 74% B and 26% O. With the field that a long polar wave brings, the highest frequency in any direction is 1260 cm⁻¹."], "on_the_method": {"caveats": ["The static permittivity is too unsure to count as a result. It rests on a polar vibration so soft, at 28 cm⁻¹, that a small error in the forces would change it by more than a fifth."]}}, "run_times": {"this_calculation": ["Our DFT code, BLYP DFPT Γ-point phonons, permittivity and Born charges with their ground state (60 atoms, 16 k-points, further k-points of its own for the field's response): 8.1 min on 16 vCPUs (Intel Xeon).", "Our DFT code, BLYP DFPT Γ-point phonons with their ground state (60 atoms, 72 k-points): 29 min on 16 vCPUs (AMD EPYC).", "Together these used 9.9 vCPU-hours."]}}